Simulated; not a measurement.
{"formula": "Ba2NbN3", "space_group": "C2/c", "property": "Seebeck coefficient against doping and temperature", "of": {"carriers": "holes"}, "method": {"name": "Boltzmann equation at a constant relaxation time, on r²SCAN's bands with spin–orbit coupling", "program": "The DFT code and BoltzTraP2 26.3.1", "known_error": "In our only tests with gaps over 1 eV in r²SCAN, on three oxides and TiCoSb, whose gaps reach 2.2 eV, it fell short of all 14 measured coefficients, typically by a third. Our checks add no k-points between the lines that a note describes, so a value can occasionally be off by several times what they show, above all where many bands cross near an edge, as in a supercell."}, "notes": ["Each mass is that of one parabolic band with as many holes and the same conductivity or Seebeck coefficient.", "The values without an axis are for grains of all orientations side by side. In so low a symmetry the axes are the conductivity's principal ones, which are found anew at each doping and temperature.", "While one sign of carrier conducts, the coefficient depends on how the relaxation time changes with energy, and not on its length. The second set of values has scattering in proportion to the density of states, which in doped crystals missed measurements by more, nearly always falling short, and sometimes had the wrong sign.", "Doping only moves the Fermi level in the static crystal's bands, which is crude at 10²¹ per cm³. Phonon drag and polarons are left out, and whether the crystal can be so doped or so heated isn't calculated.", "The remaining notes are on the crystal's structure and ground state.", "The gap in r²SCAN is typically 20 to 30% too narrow, by our tests."], "caution": "Some of these results are doubtful; see the notes after them.", "structure": {"cell": {"a": 6.174, "b": 11.815, "c": 13.278, "beta": 91.49}, "sites": [["Ba", "8f", 0.2426, 0.1138, 0.4237], ["Ba", "8f", 0.2464, 0.1986, 0.8569], ["Nb", "8f", 0.2386, 0.498, 0.3338], ["N", "4e", 0, 0.0063, 0.25], ["N", "4e", 0, 0.567, 0.25], ["N", "8f", 0.1852, 0.3435, 0.3707], ["N", "8f", 0.223, 0.0895, 0.0495]], "relaxed_in": "r²SCAN", "starting_structure": "a calculated one from the Materials Project"}, "values": {"net_doping_per_cm3": [1e+18, 1e+19, 1e+20, 1e+21], "seebeck_coefficient_microvolt_per_K": {"300 K": [651, 454, 268, 119], "600 K": [773, 575, 378, 192], "900 K": [825, 627, 429, 236]}, "seebeck_coefficient_with_scattering_by_density_of_states_microvolt_per_K": {"300 K": [538, 341, 151, 11], "600 K": [672, 474, 277, 101], "900 K": [746, 548, 351, 165]}, "seebeck_coefficient_by_axis_microvolt_per_K": {"best conducting": {"300 K": [645, 448, 262, 121], "600 K": [776, 578, 382, 198], "900 K": [834, 636, 438, 246]}, "second": {"300 K": [648, 451, 264, null], "600 K": [null, null, null, null], "900 K": [null, null, null, null]}, "third": {"300 K": [676, 479, 291, 132], "600 K": [776, 578, 380, 188], "900 K": [813, 615, 417, 219]}}, "conductivity_over_relaxation_time_1e18_per_ohm_m_s": {"300 K": [0.0089, 0.088, 0.82, 5.5], "600 K": [0.0044, 0.044, 0.43, 3.7], "900 K": [0.0031, 0.031, 0.31, null]}, "conductivity_over_relaxation_time_by_axis_1e18_per_ohm_m_s": {"best conducting": {"300 K": [0.014, 0.14, 1.3, 8.2], "600 K": [0.0067, 0.067, 0.66, 5.6], "900 K": [0.0049, 0.049, 0.48, 4.5]}, "second": {"300 K": [0.0082, 0.082, 0.76, null], "600 K": [null, null, null, null], "900 K": [null, null, null, null]}, "third": {"300 K": [0.0046, 0.046, 0.44, 3.4], "600 K": [0.0026, 0.026, 0.26, 2.2], "900 K": [0.0018, 0.018, 0.18, 1.6]}}, "fermi_level_below_the_valence_band_top_eV": {"300 K": [-0.13, -0.07, 0.0, 0.07], "600 K": [-0.34, -0.22, -0.1, 0.02], "900 K": [-0.58, -0.4, -0.22, -0.04]}, "conductivity_mass_in_electron_masses": {"300 K": [3.2, 3.2, 3.4, 5.2], "600 K": [6.4, 6.4, 6.5, 7.7], "900 K": [9.1, 9.1, 9.2, null]}, "seebeck_mass_in_electron_masses": {"300 K": [3.4, 3.4, 3.6, 4.4], "600 K": [4.4, 4.4, 4.4, 4.5], "900 K": [4.4, 4.4, 4.4, 4.3]}, "highest_power_factor_over_relaxation_time_1e10_W_per_m_K2_s": {"300 K": 8.3, "600 K": 13, "900 K": null}, "doping_at_that_power_factor_per_cm3": {"300 K": 5e+20, "600 K": 1e+21, "900 K": null}, "seebeck_coefficient_at_that_power_factor_microvolt_per_K": {"300 K": 154, "600 K": 192, "900 K": null}, "gap_of_these_bands_eV": 2.32}, "ground_state": {"method": "r²SCAN", "program": "dft", "energy_above_hull_meV_per_atom": 0, "magnetic_order": "none"}, "notes_on_the_results": {"notes": ["The bands have a gap of 2.32 eV, against a gap of 2.32 eV without spin–orbit coupling.", "The sums count the calculated bands' states within 1.2 eV of the band edges, with BoltzTraP2's limit on the Fermi function's argument (fd._FD_XMAX) set to 60. For the second set, our script finds the mean squared velocity at each energy in bins of 0.005 meV, on up to eight randomly shifted k-meshes.", "BoltzTraP2 interpolated the bands from 312 k-points that symmetry leaves distinct, and misses further points near the edges by about 2 meV. The crystal's lattice planes lie up to 13.3 Å apart, so each k-point near a band edge was put on a line of 12 across the zone, at right angles to those planes. As a check, the sums were repeated with lines of half as many, and with a Fourier series that is smoother from one line to the next, each time with other random shifts. That changes the given tables of Seebeck coefficients and conductivities by 5% or less, with a coefficient's size taken as at least 86 μV/K and at most 500. Any that it changes by over 5%, or doesn't give, is null, as is an axis's coefficient wherever its conductivity is. So is any mass or power factor that rests on one, or itself changes by over 10%, or whose best doping isn't settled.", "The highest power factor is sought among the dopings of 10¹⁷ to 10²¹ per cm³ that give the coefficient the carriers' own sign, and leave the Fermi level within 0.5 eV of the gap. At 600 K it is still rising at one of those limits."]}, "run_times": {"this_property": ["r²SCAN+SOC single point with band energies, 3 runs (24 atoms, 24 k-points): from 34 s (bands at 34 k-points) to 60 s (bands at 60 k-points) on 16 vCPUs (AMD EPYC), summing to 2.1 min.", "r²SCAN+SOC single point with band energies, 2 runs (24 atoms, 24 k-points): 3.4 min (bands at 114 k-points) and 4.2 min (bands at 115 k-points) on 16 vCPUs (Intel Xeon).", "BoltzTraP2, band interpolation and Boltzmann transport, 3 runs (24 atoms, 25 bands): from 20 s to 28 s (both of those: 312 irreducible k-points) on 4 vCPUs (AMD EPYC), summing to 69 s.", "Together these used 2.7 vCPU-hours."]}}